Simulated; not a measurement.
{"formula": "CuTaNbTe4", "space_group": "Pm", "property": "plasma frequency and Fermi velocity", "method": {"name": "r²SCAN", "program": "The DFT code and BoltzTraP2 26.3.1", "known_error": "In our tests on 28 metals, its plasma frequencies missed the measured ones by 13% in the median and were mostly too high, most of all in the magnets Fe and FeSn, at 1.7 and 2.6 times the measured."}, "notes": ["BoltzTraP2 interpolated the bands from 885 irreducible k-points. The sums over the Fermi surface are at 300 K, without spin–orbit coupling. The plasma frequency is Drude's, unscreened. All electrons are taken to have one mean free path λ, which isn't calculated. Correlations that make electrons heavier are left out."], "values": {"plasma_frequency_eV": 2.15, "rms_fermi_velocity_1e5_m_per_s": 3.22, "resistivity_times_mean_free_path_1e-16_ohm_m2": 37.2, "lowest_plasma_frequency_eV": 1.33, "highest_plasma_frequency_eV": 3.04, "resistivity_times_mean_free_path_along_best_axis_1e-16_ohm_m2": 20.2, "resistivity_times_mean_free_path_along_worst_axis_1e-16_ohm_m2": 83.4}, "structure": {"cell": {"a": 6.738, "b": 3.692, "c": 7.333, "beta": 107.55}, "sites": [["Cu", "1a", 0, 0, 0], ["Ta", "1a", 0.2172, 0, 0.4216], ["Nb", "1b", 0.5811, 0.5, 0.4104], ["Te", "1a", 0.4006, 0, 0.128], ["Te", "1a", 0.8968, 0, 0.6323], ["Te", "1b", 0.4044, 0.5, 0.7012], ["Te", "1b", 0.9027, 0.5, 0.2085]], "relaxed_in": "r²SCAN", "starting_structure": "a calculated one, made by putting other elements into a structure from the Materials Project or the Crystallography Open Database and relaxing it with the learned potential PET-OMat"}, "ground_state": {"method": "r²SCAN", "program": "dft", "energy_above_hull_meV_per_atom": 42, "magnetic_order": "none"}, "notes_on_the_results": {"notes": ["The plasma frequency is 3.04 eV along b, 1.69 at 7° from a and 1.33 at 7° from the normal to the ab plane, with a root mean square of 2.15. On their own k-mesh, these sums have 0.42 states per eV and atom at the Fermi level.", "The resistivity times λ is 20.2 × 10⁻¹⁶ Ω m² along b, 52.3 at 3° from a and 83.4 at 3° from the normal to the ab plane, with a harmonic mean of 37.2."]}, "run_times": {"this_property": ["r²SCAN single point with band energies, 5 runs (7 atoms, 270 k-points): from 11 s (bands at 125 k-points) to 31 s (bands at 885 k-points) on 16 vCPUs (AMD EPYC), summing to 96 s.", "BoltzTraP2, band interpolation and Boltzmann transport, 3 runs (7 atoms, 4 bands): from 2 s (330 irreducible k-points) to 5 s (885 irreducible k-points) on 4 vCPUs (AMD EPYC), summing to 10 s.", "Together these used 26 vCPU-minutes."]}}